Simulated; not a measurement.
{"series": "Wet etching of Ge(SiH₃)₂F–SiH₃, with 3 further water molecules", "what_changes": "the etchant", "about": "These values are gathered from the members' own records, and the series may have further members that aren't given here. A pair of members is compared in the methods that have both. The methods disagree on it if two put it in opposite orders, each by more than any stated margin, and it's otherwise too close to tell if one is within that margin. Signs are counted likewise. A percentage is null where the mean size is within the margin. Agreement between methods doesn't show that they're right.", "quantities": [{"quantity": "the free-energy barrier at 25 °C, in kJ/mol, as the largest rise from the separate reactants, their complex or an intermediate", "methods_and_checks": ["Each cluster is a free molecule, whose name gives the bond that breaks after a dash, or as atoms 1 and 2 of its SMILES, and one step's rate isn't a film's etch rate. The functionals' values are def2-TZVPD single points by PySCF 2.15.1, in SMD water unless another continuum is named, on B3LYP-D4's structures, which a learned potential proposed, and with B3LYP-D4's vibrations. Any CCSD(T) is Psi4 1.11's DLPNO, with MP2's correction to the basis limit and ωB97M-V's solvation. The separate reactants are the cluster alone, and the etchant with its waters, each at 1 mol/L but for water, which is pure. Every method's barrier is along the path whose top is the lowest found by ωB97M-V, though it may start from a minimum beside that path, and every method's highest free energy is on that same path, which needn't be the lowest by the other methods. These calculations missed their check against measurements. ωB97M-V's barriers are 13 kJ/mol (17%) off on average for molecules in water, and order 49 of 53 clearly different pairs rightly, but its differences are about as far off as the measured ones are large. Against films' etch rates it's 27 kJ/mol (30%) off for Si, Ge and their compounds, and 44 (54%) too low for metals' oxides. It orders only 24 of 35 clear pairs of films rightly, and wrongly makes nitride faster than silica in dilute HF, and Ge slower than Si in H₂O₂.", {"for": ["OH⁻"], "about": "Water's own path also runs in such a bath, so a barrier above water's doesn't mean that this etchant slows the step."}, {"for": ["H₂O₂, as an oxidant", "HO₂⁻, as an oxidant", "peracetic acid, as an oxidant"], "about": "In our oxidations by peroxides, ωB97M-V is on average 14 kJ/mol (about 12% of the barrier) above CCSD(T) at 100 highest saddles whose O–O is over 1.7 Å, by up to 49, but on average level with it at 292 shorter ones. So a barrier with a long O–O is probably too high, and its choice between two mechanisms with unlike O–O lengths is unreliable."}, {"for": ["H₂O₂, as an oxidant", "HO₂⁻, as an oxidant", "peracetic acid, as an oxidant"], "about": "The products' complex is the lowest oxidised form that was found, which may lie further steps beyond the last saddle."}], "members": [{"member": "water", "note": "Associative. Its record lists a doubt.", "ωB97M-V": 166.2, "PBE0-D3(BJ)": 160.3, "r²SCAN-D4": 154.5, "LC-ωPBE-D3(BJ)": 173.2, "ωB97M-V in C-PCM": 175.2}, {"member": "OH⁻", "note": "Associative.", "ωB97M-V": 105.7, "PBE0-D3(BJ)": 105.8, "r²SCAN-D4": 108.3, "LC-ωPBE-D3(BJ)": 122.3, "ωB97M-V in C-PCM": 99.6}, {"member": "HF", "note": "Associative.", "ωB97M-V": 155.6, "PBE0-D3(BJ)": 157.3, "r²SCAN-D4": 152.6, "LC-ωPBE-D3(BJ)": 167.8, "ωB97M-V in C-PCM": 166.2}, {"member": "F⁻", "note": "Direct.", "ωB97M-V": 146.3, "PBE0-D3(BJ)": 151.8, "r²SCAN-D4": 135.9, "LC-ωPBE-D3(BJ)": 163.1, "ωB97M-V in C-PCM": 138.6}, {"member": "HF₂⁻", "note": "Direct.", "ωB97M-V": 153.0, "PBE0-D3(BJ)": 160.8, "r²SCAN-D4": 145.5, "LC-ωPBE-D3(BJ)": 170.1, "ωB97M-V in C-PCM": 158.1}, {"member": "H₂O₂, as an oxidant", "note": "Oxidation in several steps.", "ωB97M-V": 102.9, "PBE0-D3(BJ)": 96.0, "r²SCAN-D4": 74.0, "LC-ωPBE-D3(BJ)": 122.5, "ωB97M-V in C-PCM": 108.9}, {"member": "HO₂⁻, as an oxidant", "note": "Oxidation in several steps.", "ωB97M-V": 39.7, "PBE0-D3(BJ)": 39.7, "r²SCAN-D4": 31.8, "ωB97M-V in C-PCM": 33.6}, {"member": "peracetic acid, as an oxidant", "note": "Oxidation in several steps.", "ωB97M-V": 84.9, "PBE0-D3(BJ)": 72.5, "r²SCAN-D4": 62.1, "LC-ωPBE-D3(BJ)": 103.6, "ωB97M-V in C-PCM": 92.6}]}, {"quantity": "the path's highest free energy above the separate reactants at 25 °C, in kJ/mol", "methods_and_checks": ["Each cluster is a free molecule, whose name gives the bond that breaks after a dash, or as atoms 1 and 2 of its SMILES, and one step's rate isn't a film's etch rate. The functionals' values are def2-TZVPD single points by PySCF 2.15.1, in SMD water unless another continuum is named, on B3LYP-D4's structures, which a learned potential proposed, and with B3LYP-D4's vibrations. Any CCSD(T) is Psi4 1.11's DLPNO, with MP2's correction to the basis limit and ωB97M-V's solvation. The separate reactants are the cluster alone, and the etchant with its waters, each at 1 mol/L but for water, which is pure. Every method's barrier is along the path whose top is the lowest found by ωB97M-V, though it may start from a minimum beside that path, and every method's highest free energy is on that same path, which needn't be the lowest by the other methods. These calculations missed their check against measurements. ωB97M-V's barriers are 13 kJ/mol (17%) off on average for molecules in water, and order 49 of 53 clearly different pairs rightly, but its differences are about as far off as the measured ones are large. Against films' etch rates it's 27 kJ/mol (30%) off for Si, Ge and their compounds, and 44 (54%) too low for metals' oxides. It orders only 24 of 35 clear pairs of films rightly, and wrongly makes nitride faster than silica in dilute HF, and Ge slower than Si in H₂O₂.", {"for": ["OH⁻"], "about": "Water's own path also runs in such a bath, so a barrier above water's doesn't mean that this etchant slows the step."}, {"for": ["H₂O₂, as an oxidant", "HO₂⁻, as an oxidant", "peracetic acid, as an oxidant"], "about": "In our oxidations by peroxides, ωB97M-V is on average 14 kJ/mol (about 12% of the barrier) above CCSD(T) at 100 highest saddles whose O–O is over 1.7 Å, by up to 49, but on average level with it at 292 shorter ones. So a barrier with a long O–O is probably too high, and its choice between two mechanisms with unlike O–O lengths is unreliable."}, {"for": ["H₂O₂, as an oxidant", "HO₂⁻, as an oxidant", "peracetic acid, as an oxidant"], "about": "The products' complex is the lowest oxidised form that was found, which may lie further steps beyond the last saddle."}], "members": [{"member": "water", "ωB97M-V": 166.2, "PBE0-D3(BJ)": 160.3, "r²SCAN-D4": 154.5, "LC-ωPBE-D3(BJ)": 173.2, "ωB97M-V in C-PCM": 175.2}, {"member": "OH⁻", "ωB97M-V": 88.0, "PBE0-D3(BJ)": 98.2, "r²SCAN-D4": 96.3, "LC-ωPBE-D3(BJ)": 107.4, "ωB97M-V in C-PCM": 83.6}, {"member": "HF", "ωB97M-V": 155.6, "PBE0-D3(BJ)": 157.3, "r²SCAN-D4": 152.6, "LC-ωPBE-D3(BJ)": 167.8, "ωB97M-V in C-PCM": 166.2}, {"member": "F⁻", "ωB97M-V": 146.3, "PBE0-D3(BJ)": 151.8, "r²SCAN-D4": 135.9, "LC-ωPBE-D3(BJ)": 163.1, "ωB97M-V in C-PCM": 138.6}, {"member": "HF₂⁻", "ωB97M-V": 153.0, "PBE0-D3(BJ)": 160.8, "r²SCAN-D4": 145.5, "LC-ωPBE-D3(BJ)": 170.1, "ωB97M-V in C-PCM": 158.1}, {"member": "H₂O₂, as an oxidant", "ωB97M-V": 102.9, "PBE0-D3(BJ)": 96.0, "r²SCAN-D4": 74.0, "LC-ωPBE-D3(BJ)": 122.5, "ωB97M-V in C-PCM": 108.9}, {"member": "HO₂⁻, as an oxidant", "ωB97M-V": 32.3, "PBE0-D3(BJ)": 39.7, "r²SCAN-D4": 31.8, "ωB97M-V in C-PCM": 28.8}, {"member": "peracetic acid, as an oxidant", "ωB97M-V": 84.9, "PBE0-D3(BJ)": 72.5, "r²SCAN-D4": 62.1, "LC-ωPBE-D3(BJ)": 103.6, "ωB97M-V in C-PCM": 92.6}]}, {"quantity": "the free energy of the whole reaction with the neutral reagent, between separate molecules with no explicit water at 25 °C, in kJ/mol", "methods_and_checks": ["Each cluster is a free molecule, whose name gives the bond that breaks after a dash, or as atoms 1 and 2 of its SMILES, and one step's rate isn't a film's etch rate. The functionals' values are def2-TZVPD single points by PySCF 2.15.1, in SMD water unless another continuum is named, on B3LYP-D4's structures, which a learned potential proposed, and with B3LYP-D4's vibrations. Any CCSD(T) is Psi4 1.11's DLPNO, with MP2's correction to the basis limit and ωB97M-V's solvation. The separate reactants are the cluster alone, and the etchant with its waters, each at 1 mol/L but for water, which is pure.", "Against eight measured equilibria, ωB97M-V's net reactions are 28 kJ/mol (109%) too favourable for the four in which HF replaces a borate's OH, and 6 (47%) off on average for the rest.", {"for": ["HF"], "about": "Against the NBS tables (Wagman et al., J. Phys. Chem. Ref. Data 11, Suppl. 2, 1982), ωB97M-V in SMD hydrates a lone HF 14 kJ/mol (43%) too weakly, and a water 4 kJ/mol (16%) too strongly, which by itself makes the side with HF too high."}], "members": [{"member": "water", "ωB97M-V": -25.7, "PBE0-D3(BJ)": -9.4, "r²SCAN-D4": -22.1, "LC-ωPBE-D3(BJ)": -15.6, "CCSD(T)": -18.8, "ωB97M-V in C-PCM": -26.7}, {"member": "HF", "ωB97M-V": -53.7, "PBE0-D3(BJ)": -34.8, "r²SCAN-D4": -50.8, "LC-ωPBE-D3(BJ)": -41.9, "CCSD(T)": -42.5, "ωB97M-V in C-PCM": -52.2}, {"member": "H₂O₂, as an oxidant", "ωB97M-V": -439.1, "PBE0-D3(BJ)": -416.8, "r²SCAN-D4": -429.5, "LC-ωPBE-D3(BJ)": -431.5, "CCSD(T)": -445.9, "ωB97M-V in C-PCM": -438.6}, {"member": "peracetic acid, as an oxidant", "ωB97M-V": -442.5, "PBE0-D3(BJ)": -417.8, "r²SCAN-D4": -423.4, "LC-ωPBE-D3(BJ)": -435.9, "CCSD(T)": -446.5, "ωB97M-V in C-PCM": -440.0}], "agreement": {"margin": 4.0, "all methods": {"on_each_member's_sign": {"agree": 4, "disagree": 0}, "on_each_pair's_order": {"agree": 5, "disagree": 1}}, "PBE0-D3(BJ) against ωB97M-V": {"on_each_member's_sign": {"agree": 4, "disagree": 0}, "on_each_pair's_order": {"agree": 5, "disagree": 0, "too_close_to_tell": 1}, "mean_difference": 20.6, "mean_absolute_difference_as_percent_of_the_mean_size": 8.6, "mean_absolute_difference_in_changes_between_members_as_percent_of_their_mean_size": 1.7}, "r²SCAN-D4 against ωB97M-V": {"on_each_member's_sign": {"agree": 4, "disagree": 0}, "on_each_pair's_order": {"agree": 5, "disagree": 0, "too_close_to_tell": 1}, "mean_difference": 8.8, "mean_absolute_difference_as_percent_of_the_mean_size": 3.7, "mean_absolute_difference_in_changes_between_members_as_percent_of_their_mean_size": 3.3}, "LC-ωPBE-D3(BJ) against ωB97M-V": {"on_each_member's_sign": {"agree": 4, "disagree": 0}, "on_each_pair's_order": {"agree": 5, "disagree": 0, "too_close_to_tell": 1}, "mean_difference": 9.03, "mean_absolute_difference_as_percent_of_the_mean_size": 3.8, "mean_absolute_difference_in_changes_between_members_as_percent_of_their_mean_size": 1.1}, "CCSD(T) against ωB97M-V": {"on_each_member's_sign": {"agree": 4, "disagree": 0}, "on_each_pair's_order": {"agree": 5, "disagree": 0, "too_close_to_tell": 1}, "mean_difference": 1.83, "mean_absolute_difference_as_percent_of_the_mean_size": 3.0, "mean_absolute_difference_in_changes_between_members_as_percent_of_their_mean_size": 4.0}, "ωB97M-V in C-PCM against ωB97M-V": {"on_each_member's_sign": {"agree": 4, "disagree": 0}, "on_each_pair's_order": {"agree": 5, "disagree": 0, "too_close_to_tell": 1}, "mean_difference": 0.875, "mean_absolute_difference_as_percent_of_the_mean_size": 0.6, "mean_absolute_difference_in_changes_between_members_as_percent_of_their_mean_size": 0.7}}}]}